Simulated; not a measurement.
{"title": "Co-reactant's ligand exchange, on α-cristobalite SiO₂(101) with 4.9 single silanols per nm²: first B(OiPr)₃ binds at O–H and loses OiPr as iPrOH; and in this step H₂O replaces the grafted group's OiPr with OH, releasing iPrOH", "sort": "co-reactant's ligand exchange", "process": "Steps of this sort occur in a co-reactant's half-cycle of atomic layer deposition. These molecules and this surface are one of many combinations that were calculated for comparison, and need not be a working process.", "equation": "O–B(OiPr)₂* + H₂O → O–B(OH)(OiPr)* + iPrOH", "notation": "A star marks what is bound to the surface. The atoms before a grafted atom count the surface's hydrogens that its ligands have taken, and it may be bonded to more. OiPr is isopropoxo.", "surface": "α-cristobalite SiO₂(101) with 4.9 single silanols per nm², carrying the product of O–H* + B(OiPr)₃ → O–B(OiPr)₂* + iPrOH. Its B atom is bonded to one O of the face's own", "molecules": ["B(OiPr)₃, triisopropoxyborane", "H₂O, water", "iPrOH, isopropanol"], "series": [{"series": "on α-cristobalite SiO₂(101) with 4.9 single silanols per nm²: first M(OiPr)₃ binds at O–H and loses OiPr as iPrOH; and in this step H₂O replaces the grafted group's OiPr with OH, releasing iPrOH", "what_changes": "the central atom M", "here": "B"}, {"series": "on α-cristobalite SiO₂(101) with 4.9 single silanols per nm²: first BL₃ binds at O–H and loses L as HL; and in this step H₂O replaces the grafted group's L with OH, releasing HL", "what_changes": "the ligand L", "here": "OiPr"}, {"series": "on α-cristobalite SiO₂(101) with 4.9 single silanols per nm²: first B(OiPr)₃ binds at O–H and loses OiPr as iPrOH; and in this step H₂O replaces the grafted group's OiPr with OH, releasing iPrOH, with or without a helper, whose own adsorption counts in energies from the gas", "what_changes": "the helping molecule", "here": "none"}], "method": {"slab": "The slab was cut from the bulk crystal, with two sheets of tetrahedra. Its lowest layers are held at the bulk's places, and their cut bonds are capped with H. Its top was annealed with the learned potential PET-MAD-S 1.6, and r²SCAN+rVV10 then chose among several forms. The cell has r²SCAN+rVV10's own lattice constants. For this record DFT relaxed all but the 40 held atoms of the slab's 134 (BSi₃₂C₆H₂₉O₆₆), in a periodic cell of 12.86 by 12.86 Å at 99° (1.63 nm²) that is 25 Å high. Any DFT that went into making the slab beforehand, as for its lattice constants, was done in our DFT code, another plane-wave PAW code.", "dft": "Plane-wave PAW DFT in VASP 6.6.1, with a cutoff of 500 eV, the Γ point alone, Gaussian smearing of 0.01 eV and a dipole correction. Each gas is one molecule in a box, at the same cutoff. The PAW datasets are VASP's B_GW, C_GW_new, H_GW, O_GW_new and Si, whose projectors are applied in real space on slabs. Structures were converged on r²SCAN+rVV10's own forces, to 0.03 eV/Å unless a doubt says otherwise, by our optimiser, in which a learned potential only chooses the next point. Each energy is then a single point from a fresh start, with its total moment held at a whole number. Where a closed shell on a slab had orbitals that polarise easily, or a narrow gap, a start with opposed moments was tried too, and a triplet if that won, if the gap was narrow or, in r²SCAN+rVV10, if one atom had filled and empty levels close together. A molecule with a small gap was tried at other total moments. Other methods began from r²SCAN+rVV10's moments, and on a slab kept an open shell's total. The lowest state is given, and that search can miss a lower one. The values in HSE06-D3(BJ), rev-vdW-DF2 and RPBE are such single points on r²SCAN+rVV10's structures, and not those methods' own minima or saddles. RPBE has no dispersion term, so can put a state that dispersion binds, as it does a large adsorbed molecule, far too high. Short launches in RPBE start each run, seed its spins, and print the charges of r²SCAN+rVV10's orbitals, which they then hold still. Their energies and forces, of which VASP can warn, aren't used.", "search": "Paths were searched with the potential PET-MAD (PET-MAD-S 1.6, learned from r²SCAN without spin), with D3(BJ) added. From 6 choices of reacting atoms it relaxed 204 poses with the bonds half made, tried to climb from 26 of them to saddles, and drove the bonds from 20 other starts, and found 43 paths, repeats included. The choices were of these sorts: at the grafted B, with the molecule's hydrogen going straight to the OiPr; at the grafted B, with the molecule's proton passed on by an OH bonded to one Si. A second learned potential made 147 further searches for saddles and relaxed 200 poses of the adsorbed gas. The path that is given began as the second potential's proposal. 8 of the lowest paths were then tried in DFT. The record gives one that runs downhill from the gas if there is one, and otherwise the lowest, preferring those without side reactions. Each saddle has a negative curvature in DFT, and was followed down on both sides. A lower path, or another reaction altogether, may exist. Any barrier between the gas and the path's start wasn't searched for in DFT.", "clusters": "A value “on a cluster” is the slab's in HSE06-D3(BJ), plus the named method's less HSE06-D3(BJ)'s on C3H15BO5Si, which is cut from each structure around the reacting atoms, with H on its 5 cut bonds. A gas is its own cluster. Those runs are PySCF's, all-electron and scalar-relativistic (X2C), with density fitting and no counterpoise correction. The functionals are in x2c-TZVPPall with added diffuse functions, and the VV10 and rVV10 terms are evaluated on densities that were converged without them. CCSD(T) is on restricted Hartree–Fock orbitals in x2c-TZVPPall, with a frozen core, and without the empty natural orbitals that MP2 and HSE06 hardly fill. MP2 adds those orbitals and the step to x2c-QZVPPall with diffuse functions, without extrapolating. Whatever the cluster leaves out, such as most of a molecule's binding by dispersion, stays the hybrid's. As a test of the cut, the change from r²SCAN+rVV10 to HSE06-D3(BJ) in the barrier differs by 0.06 eV between cluster and slab, or 9% of that value. In six other cases, ωB97M-V's values on a cluster lay a mean 0.07 eV (6%) from its values on the whole slab in our DFT code, mostly binding more, and 0.19 eV (25%) for one adsorption.", "zero_point_terms": "They are harmonic, from the vibrations of 20 atoms at and around the reacting bonds, with all the others held. Each is for r²SCAN+rVV10's own states, and needn't suit a method whose value is between others. DFT's are from central differences of 0.03 Å, which soften the turning of an X–H, so that a free H₂'s or HF's reads up to about 200i cm⁻¹. "}, "known_errors": ["This sort of step missed our check against measurements. Against 4 measured apparent activation energies, of silanes with silica's OH and of water with Al–CH₃, with zero-point terms added, r²SCAN+rVV10 was off by 0.27 eV on average (31% of their mean size), and too low in 2. On the same structures the error was 0.26 eV (30%) in HSE06-D3(BJ), 0.28 eV (33%) in rev-vdW-DF2, 0.48 eV (56%) in RPBE. Of 5 differences over 0.3 eV between those cases, r²SCAN+rVV10 had the right sign in 3, and was off by 0.45 eV (55%) on average. One reference was measured in supercritical CO₂, and one is our slope through two measured rates. No barrier of a metal precursor, or on a nitride, was checked. As a rough test of energies, one molecule's ligand exchanges in r²SCAN+rVV10 released this share of a whole cycle's measured heat, which includes the film's condensation: 72% for Al₂O₃. These checks, and any counts of repeated searches, are from calculations in our DFT code, another code. On our DFT code's structures for 81 cases, VASP's barriers and energies differed from that code's by a mean 0.016 eV in r²SCAN+rVV10 (1.4% of their mean size), by 0.009 eV or less in HSE06-D3(BJ) and RPBE (under 1%), and by 0.031 eV in rev-vdW-DF2 (3%). In the 38 quickest of 64 cases that were repeated whole, r²SCAN+rVV10's values differed by a median 0.013 eV (1%). But three of those searches ended with another path or site, and had values up to fourfold, or 1.5 eV, apart.", "In 97 random steps of this kind, searched with one potential, a second search with twice the tries found a path more than 0.1 eV lower, or one with no barrier, in 16, where barriers averaged 0.9 eV. Three slower ones hadn't ended, and neither search can find a mechanism that wasn't among its routes.", "In our DFT code, a finer k-mesh moved barriers and reaction energies by under 0.01 eV on average (under 1%), and by 0.17 eV at most.", "Energies are electronic ones, extrapolated to no smearing, with no zero-point, thermal or entropy terms and no spin–orbit coupling. They hold for this slab and coverage, and the slab's size wasn't varied for this case."], "reacting_bonds": {"site_and_mechanism": "at the grafted B, with the molecule's proton passed on by an OH bonded to one Si", "bonds_to_form": ["B112–O135", "H136–O105", "H102–O127"], "bonds_to_break": ["O135–H136", "O105–H102"], "bonds_free_to_break_or_stay": ["B112–O127"]}, "outcome": "One saddle was found on the path. The path's largest rise is from the adsorbed complex to the products apart.", "values": [{"quantity": "barrier", "definition": "The energy of the saddle less that of the adsorbed complex. The path itself starts 0.26 eV above the latter, and no barrier between those two was calculated.", "eV": {"r²SCAN+rVV10": 0.71, "CCSD(T) on a cluster": 0.88, "HSE06-D3(BJ)": 0.79, "rev-vdW-DF2": 0.68, "RPBE": 0.82, "ωB97M-V on a cluster": 0.87}, "agreement": "The slab's 3 methods with dispersion span 0.11 eV, or 15% of r²SCAN+rVV10's value.", "zero_point_term_to_add_eV": {"r²SCAN+rVV10": -0.11}}, {"quantity": "saddle's energy from the gas", "definition": "The energy of the saddle less that of the reactants apart. It's negative where the saddle lies below the gas's level.", "eV": {"r²SCAN+rVV10": 0.04, "CCSD(T) on a cluster": 0.28, "HSE06-D3(BJ)": 0.17, "rev-vdW-DF2": 0.09, "RPBE": 0.64, "ωB97M-V on a cluster": 0.27}, "agreement": "The slab's 3 methods with dispersion agree on the sign, and span 0.13 eV. RPBE, without dispersion, has the same sign as r²SCAN+rVV10.", "zero_point_term_to_add_eV": {"r²SCAN+rVV10": 0.02}}, {"quantity": "reverse barrier", "definition": "The energy of the saddle less that of the path's end.", "eV": {"r²SCAN+rVV10": 0.45, "CCSD(T) on a cluster": 0.61, "HSE06-D3(BJ)": 0.55, "rev-vdW-DF2": 0.43, "RPBE": 0.87, "ωB97M-V on a cluster": 0.61}, "agreement": "The slab's 3 methods with dispersion span 0.12 eV, or 27% of r²SCAN+rVV10's value.", "zero_point_term_to_add_eV": {"r²SCAN+rVV10": -0.1}}, {"quantity": "largest rise", "definition": "Each method's own largest rise from one state to a later one, between the reactants and the products, among the states that it calculated. In r²SCAN+rVV10 it's from the adsorbed complex to the products apart.", "eV": {"r²SCAN+rVV10": 1.21, "CCSD(T) on a cluster": 1.15, "HSE06-D3(BJ)": 1.1, "rev-vdW-DF2": 1.15, "RPBE": 0.82, "ωB97M-V on a cluster": 1.15}, "agreement": "The slab's 3 methods with dispersion span 0.11 eV, or 9% of r²SCAN+rVV10's value.", "zero_point_term_to_add_eV": {"r²SCAN+rVV10": -0.06}}, {"quantity": "adsorption energy", "definition": "The energy of the adsorbed complex less that of the reactants apart. It's negative where the gas binds, before it reacts. Only places near the reacting sites were searched.", "eV": {"r²SCAN+rVV10": -0.67, "CCSD(T) on a cluster": -0.6, "HSE06-D3(BJ)": -0.62, "rev-vdW-DF2": -0.6, "RPBE": -0.18, "ωB97M-V on a cluster": -0.6}, "agreement": "The slab's 3 methods with dispersion agree on the sign, and span 0.07 eV, or 10% of r²SCAN+rVV10's value. RPBE, without dispersion, has the same sign as r²SCAN+rVV10.", "zero_point_term_to_add_eV": {"r²SCAN+rVV10": 0.13}}, {"quantity": "reaction energy", "definition": "The energy of the products apart less that of the reactants apart. It's negative where the step releases energy. The surface after was relaxed from this path's end, and may not be in its lowest form.", "eV": {"r²SCAN+rVV10": 0.54, "CCSD(T) on a cluster": 0.55, "HSE06-D3(BJ)": 0.49, "rev-vdW-DF2": 0.56, "RPBE": -0.06, "ωB97M-V on a cluster": 0.55}, "agreement": "The slab's 3 methods with dispersion agree on the sign, and span 0.07 eV, or 13% of r²SCAN+rVV10's value. RPBE, without dispersion, has the opposite sign to r²SCAN+rVV10.", "zero_point_term_to_add_eV": {"r²SCAN+rVV10": 0.07}}, {"quantity": "reaction energy to the lowest product found", "definition": "The same equation's energy, to the lowest product of a separate search over sites and conformers, which a learned potential proposed and DFT relaxed. No path to that product was calculated. This case's series take this value. Its route or site, before it relaxed: at the grafted B, with the molecule's proton passed on by an OH bonded to one Si. In it O105 is bonded to H136 and Si81; B112 is bonded to O127, O98 and O135; O135 is bonded to H137 and B112; H136 is bonded to O105.", "eV": {"r²SCAN+rVV10": 0.13, "HSE06-D3(BJ)": 0.16, "rev-vdW-DF2": 0.17, "RPBE": -0.23}, "agreement": "The slab's 3 methods with dispersion agree on the sign, and span 0.04 eV, or 31% of r²SCAN+rVV10's value. RPBE, without dispersion, has the opposite sign to r²SCAN+rVV10."}, {"quantity": "reaction energy before anything leaves", "definition": "The energy of the path's end less that of the reactants apart.", "eV": {"r²SCAN+rVV10": -0.42, "CCSD(T) on a cluster": -0.33, "HSE06-D3(BJ)": -0.38, "rev-vdW-DF2": -0.34, "RPBE": -0.23, "ωB97M-V on a cluster": -0.35}, "agreement": "The slab's 3 methods with dispersion agree on the sign, and span 0.08 eV, or 19% of r²SCAN+rVV10's value. RPBE, without dispersion, has the same sign as r²SCAN+rVV10.", "zero_point_term_to_add_eV": {"r²SCAN+rVV10": 0.12}}, {"quantity": "desorption energy of what leaves", "definition": "The energy of the products apart less that of the path's end. It includes the surface's relaxation afterwards, and no barrier to it was searched for.", "eV": {"r²SCAN+rVV10": 0.96, "CCSD(T) on a cluster": 0.89, "HSE06-D3(BJ)": 0.87, "rev-vdW-DF2": 0.9, "RPBE": 0.17, "ωB97M-V on a cluster": 0.9}, "agreement": "The slab's 3 methods with dispersion agree on the sign, and span 0.09 eV, or 9% of r²SCAN+rVV10's value. RPBE, without dispersion, has the same sign as r²SCAN+rVV10.", "zero_point_term_to_add_eV": {"r²SCAN+rVV10": -0.05}}], "rate_constants": {"about": "log₁₀ of rates in s⁻¹ over one saddle at one site, by harmonic transition-state theory. Each takes its method's energies, and r²SCAN+rVV10's quantum vibrations of the atoms that the zero-point terms cover, with those under 50 cm⁻¹ raised to that. The spread is that of the methods with dispersion. It isn't the whole error, since tunnelling, other paths, anharmonic motion and the other atoms' entropy are left out. None is given where a barrier is too low for the theory, or from a molecule that the method binds by under 3kT. They haven't been checked against measurements, and aren't rates of growth or etching.", "tables": [{"of": "From the gas over the saddle. It's for a free site and an ideal gas at 1 Torr, and holds while adsorbed molecules mostly desorb again. None is given where they would mostly fill the site. The products lie above this saddle, so the whole step can be far slower.", "rates": [{"celsius": 100, "log10_per_second": {"r²SCAN+rVV10": 0.6, "CCSD(T) on a cluster": -2.6, "HSE06-D3(BJ)": -1.2, "rev-vdW-DF2": -0.1, "RPBE": -7.6, "ωB97M-V on a cluster": -2.5}, "spread_in_decades": 3.2}, {"celsius": 200, "log10_per_second": {"r²SCAN+rVV10": 0.5, "CCSD(T) on a cluster": -2.0, "HSE06-D3(BJ)": -0.9, "rev-vdW-DF2": 0.0, "RPBE": -5.9, "ωB97M-V on a cluster": -1.9}, "spread_in_decades": 2.5}, {"celsius": 300, "log10_per_second": {"r²SCAN+rVV10": 0.5, "CCSD(T) on a cluster": -1.6, "HSE06-D3(BJ)": -0.7, "rev-vdW-DF2": 0.0, "RPBE": -4.9, "ωB97M-V on a cluster": -1.5}, "spread_in_decades": 2.1}, {"celsius": 400, "log10_per_second": {"r²SCAN+rVV10": 0.5, "CCSD(T) on a cluster": -1.3, "HSE06-D3(BJ)": -0.5, "rev-vdW-DF2": 0.1, "RPBE": -4.1, "ωB97M-V on a cluster": -1.3}, "spread_in_decades": 1.8}]}, {"of": "From the adsorbed complex over the saddle. The molecule can desorb instead, so this doesn't rank gases by how readily they react. The products lie above this saddle, so the whole step can be far slower.", "rates": [{"celsius": 100, "log10_per_second": {"r²SCAN+rVV10": 3.8, "CCSD(T) on a cluster": 1.5, "HSE06-D3(BJ)": 2.7, "rev-vdW-DF2": 4.1, "RPBE": null, "ωB97M-V on a cluster": 1.6}, "spread_in_decades": 2.6}, {"celsius": 200, "log10_per_second": {"r²SCAN+rVV10": 5.4, "CCSD(T) on a cluster": 3.6, "HSE06-D3(BJ)": 4.5, "rev-vdW-DF2": 5.6, "RPBE": null, "ωB97M-V on a cluster": 3.7}, "spread_in_decades": 2.0}, {"celsius": 300, "log10_per_second": {"r²SCAN+rVV10": 6.4, "CCSD(T) on a cluster": 4.9, "HSE06-D3(BJ)": 5.7, "rev-vdW-DF2": 6.6, "RPBE": null, "ωB97M-V on a cluster": 5.0}, "spread_in_decades": 1.7}, {"celsius": 400, "log10_per_second": {"r²SCAN+rVV10": 7.1, "CCSD(T) on a cluster": 5.8, "HSE06-D3(BJ)": 6.5, "rev-vdW-DF2": 7.3, "RPBE": null, "ωB97M-V on a cluster": 5.9}, "spread_in_decades": 1.5}]}, {"of": "Backwards from the path's end over the saddle. The molecule can desorb instead, so this doesn't rank gases by how readily they react.", "rates": [{"celsius": 100, "log10_per_second": {"r²SCAN+rVV10": 6.9, "CCSD(T) on a cluster": 4.8, "HSE06-D3(BJ)": 5.6, "rev-vdW-DF2": 7.2, "RPBE": 1.2, "ωB97M-V on a cluster": 4.8}, "spread_in_decades": 2.4}, {"celsius": 200, "log10_per_second": {"r²SCAN+rVV10": 7.8, "CCSD(T) on a cluster": 6.1, "HSE06-D3(BJ)": 6.8, "rev-vdW-DF2": 8.1, "RPBE": 3.3, "ωB97M-V on a cluster": 6.1}, "spread_in_decades": 2.0}, {"celsius": 300, "log10_per_second": {"r²SCAN+rVV10": 8.4, "CCSD(T) on a cluster": 7.0, "HSE06-D3(BJ)": 7.6, "rev-vdW-DF2": 8.6, "RPBE": null, "ωB97M-V on a cluster": 7.0}, "spread_in_decades": 1.6}, {"celsius": 400, "log10_per_second": {"r²SCAN+rVV10": 8.8, "CCSD(T) on a cluster": 7.6, "HSE06-D3(BJ)": 8.1, "rev-vdW-DF2": 9.0, "RPBE": null, "ωB97M-V on a cluster": 7.6}, "spread_in_decades": 1.4}]}]}, "notes": ["HSE06-D3(BJ)'s exact exchange is on VASP's coarser grid (PRECFOCK = Fast). "], "states": {"about": "All of these are r²SCAN+rVV10's, unless a key names another method. An atom's number is its place in the cell, and a bonded neighbour is any atom within about 1.3 times the sum of the covalent radii, which at a saddle can be a mere contact. Energies count from the surface before the step, with any arriving gas far away. An imaginary wavenumber is from DFT's curvature along a direction that the optimiser's model gave, so its size is roughly a lower limit. Stiff vibrations are the harmonic ones above 1300 cm⁻¹, of the atoms around the reacting bonds alone. A slab's gap and edges are those of the whole thin slab at its k-points, surface states and underside included, so they aren't the material's own. Where a molecule has no bound empty level, its LUMO is a state of its box. The dipole is the whole cell's, and is positive where its positive end is on top. Bader's charges are from VASP's smooth valence density, in basins that critic2 found, and in tests lay up to 0.23 e from those of our DFT code (about 6% of Si's, and 10% of H's). ", "in_order": [{"state": "the surface before the step", "is": "a minimum", "lengths_Å": {"H102–O127": 3.71, "O105–H102": 0.97, "B112–O127": 1.37}, "bonded_neighbours_Å": {"H102": "O105 0.97", "O105": "H102 0.97, Si81 1.62", "B112": "O116 1.35, O98 1.37, O127 1.37", "O127": "B112 1.37, C125 1.46"}, "bader_charges_e": {"H102": 0.69, "O105": -1.49, "B112": 2.39, "O127": -1.37}, "gap_eV": {"r²SCAN+rVV10": 5.89, "HSE06-D3(BJ)": 6.89}, "band_edges_from_the_vacuum_eV": {"r²SCAN+rVV10": {"highest_filled": -7.16, "lowest_empty": -1.27}, "HSE06-D3(BJ)": {"highest_filled": -7.97, "lowest_empty": -1.08}}, "dipole_e_Å": 0.19}, {"state": "the arriving gas", "is": "a molecule of H₂O", "lengths_Å": {"O135–H136": 0.96}, "stiff_vibrations_per_cm": [1629, 3778, 3882], "bonded_neighbours_Å": {"O135": "H136 0.96, H137 0.96", "H136": "O135 0.96"}, "bader_charges_e": {"O135": -1.25, "H136": 0.62}, "homo_lumo_gap_eV": {"r²SCAN+rVV10": 7.19, "HSE06-D3(BJ)": 7.95}}, {"state": "the adsorbed complex", "is": "a minimum off the path, the lowest that was found with the gas whole, which may lie at another site", "energy_eV": -0.67, "lengths_Å": {"O135–H136": 0.97, "O135–H101": 1.64, "H137–O107": 1.86}, "bonded_neighbours_Å": {"H101": "O97 1.00", "O107": "H110 0.97, Si83 1.63", "O135": "H136 0.97, H137 0.97", "H136": "O135 0.97", "H137": "O135 0.97"}, "bader_charges_e": {"H101": 0.7, "O107": -1.49, "O135": -1.41, "H136": 0.69, "H137": 0.73, "sum over the atoms from the gas": 0.01}, "gap_eV": {"r²SCAN+rVV10": 6.13, "HSE06-D3(BJ)": 7.12}, "dipole_e_Å": 0.22}, {"state": "the path's start", "is": "a minimum", "energy_eV": -0.41, "lengths_Å": {"B112–O135": 2.67, "H136–O105": 1.99, "H102–O127": 1.82, "O135–H136": 0.97, "O105–H102": 0.98, "B112–O127": 1.4}}, {"state": "the saddle", "is": "a saddle", "energy_eV": 0.04, "lengths_Å": {"B112–O135": 1.55, "H136–O105": 1.32, "H102–O127": 1.13, "O135–H136": 1.12, "O105–H102": 1.32, "B112–O127": 1.58}, "angles_deg": {"H136–O135–B112": 108, "O127–B112–O135": 99, "O135–H136–O105": 158, "H102–O105–H136": 78, "O105–H102–O127": 161, "B112–O127–H102": 105}, "imaginary_wavenumber_per_cm": 669, "bonded_neighbours_Å": {"H102": "O127 1.13", "O105": "Si81 1.61", "B112": "O116 1.39, O98 1.42, O135 1.55, O127 1.58", "O127": "H102 1.13, C125 1.48, B112 1.58", "O135": "H137 0.97, H136 1.12, B112 1.55", "H136": "O135 1.12"}, "bader_charges_e": {"H102": 0.65, "O105": -1.48, "B112": 2.41, "O127": -1.29, "O135": -1.42, "H136": 0.68}, "gap_eV": {"r²SCAN+rVV10": 5.41, "HSE06-D3(BJ)": 6.41}, "dipole_e_Å": 0.27}, {"state": "the path's end", "is": "a minimum", "energy_eV": -0.42, "lengths_Å": {"B112–O135": 1.39, "H136–O105": 0.98, "H102–O127": 0.97, "O135–H136": 1.73, "O105–H102": 1.96, "B112–O127": 2.86}, "bonded_neighbours_Å": {"H102": "O127 0.97", "O105": "H136 0.98, Si81 1.62", "B112": "O116 1.35, O98 1.38, O135 1.39", "O127": "H102 0.97, C125 1.45", "O135": "H137 0.97, B112 1.39", "H136": "O105 0.98"}, "bader_charges_e": {"H102": 0.64, "O105": -1.52, "B112": 2.38, "O127": -1.2, "O135": -1.44, "H136": 0.71}, "gap_eV": {"r²SCAN+rVV10": 5.79, "HSE06-D3(BJ)": 6.83}, "dipole_e_Å": 0.08}, {"state": "the surface after the step", "is": "a minimum", "lengths_Å": {"B112–O135": 1.38, "H136–O105": 0.97, "O135–H136": 1.83}, "stiff_vibrations_per_cm": [1316, 1416, 3537, 3682], "bonded_neighbours_Å": {"O105": "H136 0.97, Si81 1.60", "B112": "O116 1.35, O98 1.38, O135 1.38", "O135": "H137 0.97, B112 1.38", "H136": "O105 0.97"}, "bader_charges_e": {"O105": -1.5, "B112": 2.38, "O135": -1.45, "H136": 0.69}, "gap_eV": {"r²SCAN+rVV10": 5.93, "HSE06-D3(BJ)": 6.93}, "band_edges_from_the_vacuum_eV": {"r²SCAN+rVV10": {"highest_filled": -7.53, "lowest_empty": -1.6}, "HSE06-D3(BJ)": {"highest_filled": -8.36, "lowest_empty": -1.42}}, "dipole_e_Å": -0.12}, {"state": "the leaving gas", "is": "a molecule of C₃H₈O", "lengths_Å": {"H102–O127": 0.96}, "bonded_neighbours_Å": {"H102": "O127 0.96", "O127": "H102 0.96, C125 1.43"}, "bader_charges_e": {"H102": 0.59, "O127": -1.15}, "homo_lumo_gap_eV": {"r²SCAN+rVV10": 6.24, "HSE06-D3(BJ)": 6.85}}]}, "structures": {"about": "Positions in Å of the reacting groups and the atoms that hold them, with the vacuum along +z. The slab is periodic in its plane, so two bonded atoms may be printed a cell apart. The minima and saddles are r²SCAN+rVV10's.", "the path's start": "Si81 5.06 12.33 12.82; O98 1.33 11.32 13.77; H102 3.97 12.13 14.72; O105 4.78 11.75 14.31; B112 1.41 11.57 15.10; O116 0.56 11.11 16.04; C124 3.24 11.90 17.63; C125 2.50 12.96 16.84; C126 3.24 14.29 16.81; O127 2.35 12.54 15.45; H128 4.25 11.77 17.24; H129 3.32 12.22 18.68; H130 2.72 10.95 17.59; H131 1.49 13.09 17.24; H132 3.38 14.65 17.83; H133 4.23 14.16 16.36; H134 2.69 15.04 16.25; O135 3.19 9.60 15.42; H136 3.92 10.12 15.05; H137 3.35 8.73 15.05", "the saddle": "Si81 5.08 12.30 12.84; O98 1.41 11.25 13.79; H102 3.72 12.32 14.90; O105 4.78 11.78 14.33; B112 1.97 11.07 15.08; O116 1.13 10.69 16.12; C124 3.71 11.90 17.58; C125 2.87 12.88 16.78; C126 3.49 14.26 16.72; O127 2.71 12.43 15.39; H128 4.71 11.80 17.14; H129 3.81 12.26 18.60; H130 3.23 10.91 17.60; H131 1.85 12.92 17.18; H132 3.59 14.67 17.73; H133 4.49 14.22 16.28; H134 2.87 14.95 16.13; O135 3.21 10.13 15.04; H136 4.06 10.71 14.63; H137 3.12 9.29 14.56", "the path's end": "Si81 5.13 12.31 12.83; O98 1.23 11.01 13.89; H102 3.53 12.99 15.00; O105 4.98 11.82 14.36; B112 1.77 10.56 15.08; O116 1.06 10.58 16.22; C124 3.70 12.77 17.61; C125 3.07 13.83 16.72; C126 3.96 15.03 16.49; O127 2.71 13.24 15.44; H128 4.64 12.43 17.17; H129 3.91 13.19 18.60; H130 3.03 11.92 17.71; H131 2.11 14.15 17.14; H132 4.19 15.54 17.43; H133 4.91 14.72 16.04; H134 3.48 15.75 15.82; O135 3.07 10.06 15.15; H136 4.33 11.14 14.64; H137 3.31 9.41 14.47"}, "run_times": ["search for the lowest product with the learned potential PET-MAD and D3(BJ), 2 runs (137 to 146 atoms): 648 to 839 s each on 16 vCPUs (AMD EPYC).", "first guesses at the step's saddles with the learned potential PET-MAD and D3(BJ), 2 runs (137 to 146 atoms): 631 to 1,058 s each on 16 vCPUs (AMD EPYC).", "relaxations with a learned potential, and not DFT, 3 runs (125 to 137 atoms): 50 to 62 s each on one shared H100.", "checks of the proposed structures with the learned potential PET-MAD and D3(BJ), 3 runs (137 to 146 atoms): 70 to 210 s each on 8 vCPUs (AMD EPYC, Intel Xeon).", "search for the step's paths with the learned potential PET-MAD and D3(BJ) (137 atoms): 6,517 s on 16 vCPUs (AMD EPYC).", "searches for saddles and their ends with a learned potential, and not DFT, 3 runs (137 atoms): 20 to 184 s each on one shared H100.", "single points of a molecule or a capped cluster in HSE06-D3(BJ), ωB97M-V, r²SCAN+rVV10, in a triple-zeta basis, in PySCF, 7 runs (3 to 25 atoms): 15 to 218 s each on 8 vCPUs (AMD EPYC, Intel Xeon).", "CCSD(T) of a molecule or a capped cluster in a triple-zeta basis, with MP2 in a quadruple-zeta one, in PySCF, 4 runs (22 to 25 atoms): 501 to 1,522 s each on 16 vCPUs (AMD EPYC, Intel Xeon).", "CCSD(T) of a molecule or a capped cluster in a triple-zeta basis, with MP2 in a quadruple-zeta one, in PySCF, 3 runs (3 to 13 atoms): 9 to 124 s each on 8 vCPUs (AMD EPYC, Intel Xeon)."]}